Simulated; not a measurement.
{"formula": "FeIn(BO3)2", "space_group": "R-3", "property": "band gap", "method": {"name": "HSE06, without phonons or spin–orbit coupling", "program": "dft", "known_error": "In our tests on 44 magnetic insulators of 3d metals, HSE06 missed the measured gap, mostly an edge of absorption, by 0.7 eV on average, and was usually too wide."}, "notes": ["Whether the gap is direct is judged in the zone of the magnetic cell, which is twice as large as the crystal's primitive cell and folds its bands.", "Excitations within a partly filled d shell can absorb light far below this gap.", "HSE06 with spin–orbit coupling isn't set up here for magnets.", "Spin–orbit coupling, which is left out, may change this gap.", "The remaining notes are on the crystal's structure and ground state.", "r²SCAN+U can choose the wrong magnetic order, or give one to a crystal that really has none."], "values": {"band_gap_eV": 3.72, "gap_type": "direct", "least_direct_gap_eV": 3.72, "band_gap_with_spin_orbit_eV": null, "sizes_of_the_largest_moments_within_atomic_spheres_μB": {"Fe": 4.12}}, "structure": {"cell": {"a": 4.74, "c": 15.019}, "sites": [["Fe", "3a", 0, 0, 0], ["In", "3b", 0, 0, 0.5], ["B", "6c", 0, 0, 0.2541], ["O", "18f", 0.0162, 0.2981, 0.7468]], "relaxed_in": "r²SCAN+U (U = 2.5 eV on Fe)", "starting_structure": "a calculated one, made by putting other elements into a structure from the Materials Project or the Crystallography Open Database and relaxing it with the learned potential PET-OMat"}, "ground_state": {"method": "r²SCAN+U", "program": "dft", "energy_above_hull_meV_per_atom": 3, "band_gap_eV": 2.62, "magnetic_order": "antiferromagnetic"}, "run_times": {"this_property": ["HSE06 single point with band energies (20 atoms, 48 k-points, bands at 4 k-points, spin-polarised): 79 s on 16 vCPUs (Intel Xeon)."]}}